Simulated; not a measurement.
{"formula": "RbBa2Ni2F11", "space_group": "I4/mmm", "property": "band gap", "method": {"name": "HSE06, without phonons or spin–orbit coupling", "program": "dft", "known_error": "In our tests on 44 magnetic insulators of 3d metals, HSE06 missed the measured gap, mostly an edge of absorption, by 0.7 eV on average, and was usually too wide."}, "notes": ["Whether the gap is direct is judged in the zone of the magnetic cell, which is twice as large as the crystal's primitive cell and folds its bands.", "Excitations within a partly filled d shell can absorb light far below this gap.", "The remaining notes are on the crystal's structure and ground state.", "r²SCAN+U can choose the wrong magnetic order, or give one to a crystal that really has none."], "values": {"band_gap_eV": 3.23, "gap_type": "indirect", "least_direct_gap_eV": 3.35, "sizes_of_the_largest_moments_within_atomic_spheres_μB": {"Ni": 0.84}}, "structure": {"cell": {"a": 5.723, "c": 15.713}, "sites": [["Rb", "2a", 0, 0, 0], ["Ba", "4d", 0, 0.5, 0.25], ["Ni", "4e", 0, 0, 0.378], ["F", "2b", 0, 0, 0.5], ["F", "4e", 0, 0, 0.249], ["F", "16m", 0.2244, 0.2244, 0.3709]], "relaxed_in": "r²SCAN+U (U = 2.4 eV on Ni)", "starting_structure": "a calculated one, made by putting other elements into a structure from the Materials Project or the Crystallography Open Database and relaxing it with the learned potential PET-OMat"}, "ground_state": {"method": "r²SCAN+U", "program": "dft", "energy_above_hull_meV_per_atom": 13, "band_gap_eV": 1.39, "magnetic_order": "antiferromagnetic"}, "run_times": {"this_property": ["HSE06 single point with band energies (32 atoms, 16 k-points, bands at 3 k-points, spin-polarised): 37 s on 16 vCPUs (AMD EPYC)."]}}